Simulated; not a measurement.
{"formula": "AgNiSe2", "space_group": "R-3m", "property": "relaxed structure and formation energy", "method": {"name": "r²SCAN", "program": "dft", "known_error": "On magnetic metals in our tests, it missed measured formation enthalpies by 0.08 eV per atom and volumes by 2% on average. Its competing phases and elements may have used any of our builds. Put on one zero, their energies agreed within 0.13 meV per atom in nine of ten, but about one magnetic run in fifty ended in another state."}, "notes": ["A learned potential took the relaxation's first steps, and DFT finished it. No distortion of lower symmetry was looked for, except any that an order of spins or orbitals brings, so the crystal may be unstable against one.", "The hull is built from a list of measured and predicted phases of these elements, in the same method. Most of those were relaxed by a learned potential and then loosely by DFT, which in a few left the potential's cell as it was.", "In our tests the cohesive energies of 22 transition metals missed by 0.4 eV per atom on average, and a compound carries its elements' errors in proportion.", "The states at the Fermi level are averaged over about 0.1 eV.", "The formation energy is relative to fcc Ag, ferromagnetic fcc Ni and trigonal Se.", "Without a U, r²SCAN can turn an insulating sulfide or selenide with moments into a metal, as r²SCAN did GaV₄S₈ in our tests, though most such metals had no gap in HSE06 either.", "r²SCAN can give a metal moments that are too large, or that the real one lacks, and can choose the wrong order."], "structure": {"cell": {"a": 3.601, "c": 19.53}, "sites": [["Ag", "3a", 0, 0, 0], ["Ni", "3b", 0, 0, 0.5], ["Se", "6c", 0, 0, 0.2349]], "relaxed_in": "r²SCAN", "before_relaxation": {"source": "a calculated one from the Alexandria database", "space_group": "R-3m", "cell": {"a": 3.574, "c": 19.984}, "sites": [["Ag", "3a", 0, 0, 0], ["Ni", "3b", 0, 0, 0.5], ["Se", "6c", 0, 0, 0.2324]]}}, "values": {"formation_energy_eV_per_atom": -0.223, "energy_above_hull_meV_per_atom": 49, "cohesive_energy_eV_per_atom": 3.37, "band_gap_eV": 0.0, "states_at_fermi_level_per_eV_per_atom": 0.29, "unenhanced_sommerfeld_coefficient_mJ_per_K2_per_mol_of_atoms": 0.69, "density_g_per_cm3": 7.37, "volume_Å3_per_atom": 18.28, "magnetic_order": "ferromagnetic", "kind_of_order_is_decided_in_this_method": true, "net_moment_μB_per_formula_unit": 0.96, "dimensions_of_bonding": 3, "is_polar": false, "nearest_neighbours_Å": {"Ni–Se": 2.47, "Ag–Se": 2.83}, "neighbours": {"Ag": "6 Se at 2.83 Å [AgSe₆ octahedron, angles 79 to 101°]", "Ni": "6 Se at 2.47 Å [NiSe₆ octahedron, angles 86 to 94°]", "Se": "3 Ni at 2.47 Å and 3 Ag at 2.83 Å"}, "shortest_distances_of_other_pairs_Å": {"Ag–Ag": 3.6, "Ni–Ni": 3.6, "Ag–Ni": 3.86}, "lowest_mixture_of_other_formulas": [{"formula": "Ni3Se4", "space_group": "Fd-3m", "share_of_atoms": 0.438, "formation_energy_eV_per_atom": -0.368, "structure_is_from": "the Materials Project"}, {"formula": "Ag2Se", "space_group": "P2_12_12_1", "share_of_atoms": 0.375, "formation_energy_eV_per_atom": -0.132, "structure_is_from": "the Materials Project"}, {"formula": "NiSe2", "space_group": "Pa-3", "share_of_atoms": 0.188, "formation_energy_eV_per_atom": -0.325, "structure_is_from": "the Materials Project"}], "energy_above_that_mixture_meV_per_atom": 49}, "notes_on_the_results": {"notes": ["Through its 6 Se, Ag shares edges with 6 Ag and 6 Ni, and corners with 6 Ni. Through its 6 Se, Ni shares edges with 6 Ag and 6 Ni, and corners with 6 Ag.", "Another structure of this formula, one from the Materials Project in space group R3m, lies 17 meV per atom above the crystal.", "Its electrons could fill whole bands, but these overlap the next by at least 1.62 eV."]}, "run_times": {"relaxation_and_ground_state": ["The learned potential PET-OMat, first guess at the structure, which DFT may not use (4 atoms): 7 s on 4 vCPUs (AMD EPYC).", "r²SCAN single point, 7 runs: from 5 s (4 atoms, 722 k-points, light settings) to 18 s (4 atoms, 1,600 k-points, spin-polarised, light settings) on 4 vCPUs, summing to 65 s.", "r²SCAN single point, 8 runs (spin-polarised): from 8 s (8 atoms, 392 k-points, light settings) to 65 s (16 atoms, 800 k-points) on 16 vCPUs (AMD EPYC), summing to 3.7 min.", "r²SCAN relaxation (4 atoms, 578 k-points, spin-polarised, 5 steps): 17 s on 4 vCPUs (AMD EPYC).", "r²SCAN relaxation, 3 runs (spin-polarised): from 26 s (4 atoms, 3,200 k-points, 5 steps) to 47 s (8 atoms, 1,600 k-points, 4 steps) on 16 vCPUs (AMD EPYC), summing to 99 s.", "r²SCAN single point with band energies (4 atoms, 3,200 k-points, bands at 300 k-points, spin-polarised): 14 s on 16 vCPUs (AMD EPYC).", "Together these used 95 vCPU-minutes."]}}